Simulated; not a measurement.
{"formula": "BeO", "space_group": "P6_3mc", "property": "the gap in a hybrid that is tuned to an exact condition in this crystal", "method": {"name": "an optimally tuned hybrid, starting from the crystal as relaxed in r²SCAN", "program": "Our DFT code; Quantum ESPRESSO 7.5 and the patched development version 8.0dev_s227 for the tuning; Wannier90 4.0.3", "run_in": "an optimally tuned hybrid", "in_general": "It is a PBE-based variant of Wing et al.'s hybrid (arXiv:2012.03278). Exact exchange has a share 1/ε∞ at long range. At short range it is tuned until removing an electron from a valence Wannier function costs its level's depth. Elements beyond Ni bring spin–orbit coupling. On 16 simple solids' measured cells, ours missed measured gaps by 0.13 eV on average, 0.4 at worst, allowing for omitted zero-point motion. Quantum ESPRESSO gives the energies, Wannier90 the function, pydefect the images' term and our DFT code the bands. Our own scripts find the share and the function's level and spread, and take spin–orbit coupling and off-mesh edges from a simpler hybrid.", "caveats": ["With r²SCAN's permittivity in place of a hybrid's, this version's gaps lay 0.1 eV under the published method's on average in 16 solids, and 0.3 eV under at most."]}, "notes": ["The crystal as relaxed in r²SCAN was calculated, with no atom moved, in a hybrid based on PBE whose share of exact exchange changes smoothly with the distance between electrons, from one value to another, and is half-way at 1.3 Å. That distance, set by a range parameter of 0.2 per bohr, is held fixed. Quantum ESPRESSO and Wannier90 tuned the share, and our DFT code gave the bands.", "The share at short range was tuned on a Wannier function of the topmost isolated valence bands (3 per formula unit), the one whose mean level was highest in a first trial. Its centre is at O, and its spread is 0.81 Å².", "This is the gap of a rigid lattice. Zero-point motion narrows MgO's by 0.5 eV and LiF's by 1.2 (Miglio et al., arXiv:2011.12765; Engel et al., arXiv:2205.04265)."], "structure": {"cell": {"a": 2.69, "c": 4.37}, "sites": [["Be", "2b", "1/3", "2/3", 0], ["O", "2b", "1/3", "2/3", 0.3777]], "relaxed_in": "r²SCAN", "starting_structure": "a measured one from the Crystallography Open Database"}, "values": {"band_gap_by_the_optimally_tuned_hybrid_in_eV": 11.45, "excess_of_the_least_direct_gap_over_the_band_gap_by_the_optimally_tuned_hybrid_in_eV": 0, "tuned_share_of_exact_exchange_at_short_range_in_%": 36.7, "spread_of_the_Wannier_function_that_it's_tuned_on_in_Å²": 0.81}, "notes_on_the_results": {"notes": ["At long range the share is 33.9%, the inverse of the electronic permittivity, which by perturbation theory in r²SCAN is 2.95, the mean of the principal values 2.93, 2.93 and 2.98.", "In exact theory, taking an electron out of the highest filled level costs just that level's depth. A solid's bands are too spread out to show whether a hybrid obeys this, so it is asked of the function. In a cell of 64 atoms, with 0.93 eV added for the hole's periodic images, taking the electron out cost 0.12 eV more than the depth at a share of 34%, and 0.06 eV less than the depth at a share of 38%. A straight line through those gives the tuned share, 36.7%. An error of a tenth in the images' term would move that by 2.0 points.", "Band gap in the tuned hybrid, without spin–orbit coupling: 11.45 eV, direct, at Γ."]}, "run_times": {"this_calculation": ["Our DFT code, r²SCAN DFPT permittivity and Born charges with their ground state (4 atoms, 486 k-points): 9 s on 4 vCPUs (Intel Xeon).", "pydefect, image-charge correction: 2 s on 4 vCPUs (AMD EPYC).", "Our DFT code, PBE-based global hybrid single point (4 atoms, 245 k-points): 26 s on 16 vCPUs (Intel Xeon).", "Our DFT code, range-separated hybrid single point (4 atoms, 245 k-points): 24 s on 16 vCPUs (Intel Xeon)."]}}